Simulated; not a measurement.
{"formula": "Zr3NiPd3As4", "space_group": "Pm", "property": "Bader charges", "method": {"name": "r²SCAN, with Bader's analysis of the density", "program": "our DFT code", "known_error": "In our tests on over 100 crystals, our DFT code's and VASP's mean charges of an element differed by 0.01 e in the median, and by about 0.3 e at most, in perchlorates, where our DFT code's match a calculation with all the electrons."}, "notes": ["Sites are numbered by element in the order of the structure's list, and are given only where an element's atoms differ by 0.05 e or more.", "A Bader charge is not an oxidation state: in a salt it's usually smaller, and in an alloy it also counts how the atoms share the space.", "Our own script averages the atoms' charges, and gives any maximum of the density on a bond between two like atoms of a non-metal or metalloid to those atoms.", "Electrons between the atoms, as in an electride, count as an atom's unless the density has a maximum there."], "values": {"mean_charges_e": {"Zr": 1.66, "Ni": -0.16, "Pd": -0.45, "As": -0.87}, "charges_of_unlike_sites_e": {"Zr1": 1.65, "Zr2": 1.61, "Zr3": 1.72, "Pd1": -0.39, "Pd2": -0.42, "Pd3": -0.53, "As1": -0.88, "As2": -0.59, "As3": -0.99, "As4": -1.03}, "mean_basin_volumes_Å3": {"Zr": 14.0, "Ni": 13.7, "Pd": 18.5, "As": 21.1}}, "structure": {"cell": {"a": 6.588, "b": 3.884, "c": 7.646, "beta": 91.48}, "sites": [["Zr", "1a", 0, 0, 0], ["Zr", "1a", 0.4954, 0, 0.1277], ["Zr", "1b", 0.5628, 0.5, 0.5016], ["Ni", "1b", 0.1847, 0.5, 0.2557], ["Pd", "1a", 0.3935, 0, 0.7464], ["Pd", "1a", 0.889, 0, 0.381], ["Pd", "1b", 0.6706, 0.5, 0.8738], ["As", "1a", 0.2742, 0, 0.4258], ["As", "1a", 0.8049, 0, 0.6926], ["As", "1b", 0.2725, 0.5, 0.9448], ["As", "1b", 0.7936, 0.5, 0.1914]], "relaxed_in": "r²SCAN", "starting_structure": "a calculated one from the Open Quantum Materials Database"}, "ground_state": {"method": "r²SCAN", "program": "our DFT code", "energy_above_hull_meV_per_atom": 22, "magnetic_order": "none"}, "run_times": {"this_property": ["Our DFT code, r²SCAN single point with Bader charges (11 atoms, 450 k-points): 30 s on 16 vCPUs (AMD EPYC)."]}}